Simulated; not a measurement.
{"formula": "Ag2ScAlO4", "space_group": "P-3m1", "property": "lattice thermal conductivity", "of": {"temperature_K": 600}, "method": {"name": "the phonons' Boltzmann equation with three-phonon, four-phonon and isotope scattering, and wave-like tunnelling between branches, on forces from r²SCAN", "program": "The DFT code, phono3py 4.13 and FourPhonon 1.3, with our own scripts for the force constants", "known_error": "In our test of r²SCAN near 300 K on 7 crystals with such strongly damped phonons, it was typically a factor of 1.4 from the measured value, and mostly too low."}, "notes": ["The crystal is taken as perfectly ordered, and any mixing of its elements on one kind of site, as in a solid solution, would usually lower the conductivity, and greatly if their masses differ widely.", "The conductivity is a mean over directions, for the perfect lattice as it is at 0 K, whether or not that survives to this temperature.", "The force constants were fitted to the forces in 108 randomly displaced supercells, with Born charges found by perturbation theory with r²SCAN.", "The strongest bonds set the cubic forces' share, which says little of a loosely held atom.", "The carriers' medians are weighted by the heat that each mode carries, and that of the free path needn't be the product of the other two. These medians follow whichever modes still carry the heat, so more scattering can raise them.", "Branches are counted from the lowest at each wavevector.", "The phonons' mesh has 1,445 wavevectors, and a listed mode's share of the heat is that of all its equivalent wavevectors together. The modes nearest Γ also stand for the longer waves that the mesh misses, so their shares, and those of the lowest frequencies, depend on the mesh. The four-phonon rates are sampled at random, so the lifetime and share of a mode that is scattered mostly that way can be far off.", "Tunnelling between branches is in the conductivity, and is left out of the shares of the heat and of the medians.", "An element's sites are numbered in the order in which the structure lists them.", "Wavevectors q are in the reciprocal axes of the conventional cell.", "The remaining notes are on the crystal's structure and ground state.", "r²SCAN puts Cu's and Ag's filled d levels too high, so such a compound's gap is typically 0.8 to 1.5 eV too narrow, and can close."], "caution": "Some of these results are doubtful; see the notes after them.", "structure": {"cell": {"a": 3.038, "c": 12.392}, "sites": [["Ag", "2d", "1/3", "2/3", 0.2564], ["Sc", "1a", 0, 0, 0], ["Al", "1b", 0, 0, 0.5], ["O", "2d", "1/3", "2/3", 0.0883], ["O", "2d", "1/3", "2/3", 0.4262]], "relaxed_in": "r²SCAN", "starting_structure": "a calculated one from the Open Quantum Materials Database"}, "values": {"conductivity_W_per_m_K": 8.6, "conductivity_by_axis_W_per_m_K": {"a": 8.2, "b": 8.2, "c": 9.4}, "isotopically_pure_conductivity_W_per_m_K": 8.6, "conductivity_in_100_nm_grains_W_per_m_K": 6.8, "conductivity_by_axis_within_one_100_nm_grain_W_per_m_K": {"a": 7.2, "b": 7.2, "c": 6.2}, "frequency_below_which_heat_is_carried_in_100_nm_grains_cm-1": {"50%": 148, "90%": 361}, "percent_of_heat_by_the_lowest_three_branches_in_100_nm_grains": 19, "lattice_thermal_diffusivity_mm2_per_s": 2.8, "isochoric_heat_capacity_MJ_per_m3_K": 3.12, "heat_carriers": {"median_free_path_nm": 12, "median_speed_km_per_s": 4.4, "median_lifetime_ps": 2.9, "percent_of_heat_capacity_that_carries_half_the_heat": 3.0}, "frequency_below_which_heat_is_carried_cm-1": {"50%": 124, "90%": 332}, "percent_of_heat_by_frequency_cm-1": {"0 to 50": 24, "50 to 100": 21, "100 to 150": 15, "150 to 200": 13, "200 to 250": 8, "250 to 300": 8, "300 to 350": 4, "350 to 400": 3, "400 to 450": 2, "over 450": 4}, "percent_of_heat_by_branch": {"1": 9, "2": 11, "3": 6, "4": 5, "5": 10, "6": 11, "7 to 24": 49}, "modes_that_carry_the_most_heat": [{"branch": 5, "at": "q = (0, 0, 1/5)", "equivalent_wavevectors": 2, "frequency_cm-1": 46, "speed_km_per_s": 8.4, "lifetime_ps": 36, "percent_of_heat": 2.5}, {"branch": 1, "at": "q = (1/17, 0, 0)", "equivalent_wavevectors": 6, "frequency_cm-1": 12, "speed_km_per_s": 1.8, "lifetime_ps": 180, "percent_of_heat": 2.3}, {"branch": 2, "at": "q = (1/17, 1/17, 1/5)", "equivalent_wavevectors": 12, "frequency_cm-1": 45, "speed_km_per_s": 5.2, "lifetime_ps": 13, "percent_of_heat": 1.9}, {"branch": 4, "at": "q = (1/17, 0, 1/5)", "equivalent_wavevectors": 6, "frequency_cm-1": 50, "speed_km_per_s": 6.0, "lifetime_ps": 15, "percent_of_heat": 1.8}, {"branch": 3, "at": "q = (0, 1/17, 1/5)", "equivalent_wavevectors": 6, "frequency_cm-1": 50, "speed_km_per_s": 5.4, "lifetime_ps": 16, "percent_of_heat": 1.5}, {"branch": 5, "at": "q = (1/17, 1/17, 2/5)", "equivalent_wavevectors": 12, "frequency_cm-1": 90, "speed_km_per_s": 6.5, "lifetime_ps": 7.5, "percent_of_heat": 1.5}, {"branch": 1, "at": "q = (0, 0, 1/5)", "equivalent_wavevectors": 2, "frequency_cm-1": 9, "speed_km_per_s": 1.6, "lifetime_ps": 570, "percent_of_heat": 1.5}, {"branch": 2, "at": "q = (0, 0, 1/5)", "equivalent_wavevectors": 2, "frequency_cm-1": 9, "speed_km_per_s": 1.6, "lifetime_ps": 570, "percent_of_heat": 1.5}], "heat_capacity_weighted_anharmonic_linewidth_percent_of_frequency": 4.3, "that_linewidth_without_four_phonon_scattering_percent": 2.7, "cubic_forces_at_classical_thermal_displacements_percent_of_harmonic": 23, "four_phonon_percent_of_heat_carrying_phonons_scattering": 18, "tunnelling_percent_of_conductivity": 5}, "ground_state": {"method": "r²SCAN", "program": "dft", "energy_above_hull_meV_per_atom": 67, "magnetic_order": "none"}, "notes_on_the_results": {"notes": ["The conductivity would be 43% higher without four-phonon scattering, and 1% lower in the relaxation-time approximation. The rise without four-phonon scattering is more than those collisions' share suggests, partly since it rests on modes with little other scattering, which are sampled coarsely.", "Our own correction for the longest sound waves, which phono3py's mesh samples poorly, gives 5% of the conductivity.", "The grains' walls are taken to scatter every phonon. The conductivity in grains includes 0.45 W/(m K) of tunnelling, which was calculated again with the walls' scattering added to the modes' widths. The values by axis within one grain include tunnelling.", "Tunnelling isn't calculated again for the mean values without four-phonon scattering and with one isotope of each element, but is held at 0.44 W/(m K).", "By the fitted force constants, the lowest optical mode at Γ is 42 cm⁻¹, moving the atoms mostly perpendicular to c, with 45% of its kinetic energy on O (24% on O1 and 21% on O2), 35% on Sc and 19% on Al; and the lowest mode of the waves that double the cell, at A, is 22 cm⁻¹, moving the atoms mostly perpendicular to c, with 44% of its kinetic energy on Ag, 33% on Sc and 23% on O (23% on O1). Under 40 cm⁻¹ the fit can be off by tens of cm⁻¹, and can hide a weak instability. A mode can be low because its atoms are heavy, so these shares needn't show which atom is held most loosely.", "At 600 K its phonons are strongly damped. Heat then also shifts their frequencies, which is left out, and can change the value by a third or more.", "A separate calculation of its harmonic spectrum, by frozen waves, found no imaginary mode at its own wavevectors."]}, "run_times": {"this_property": ["Drawing of randomly displaced supercells: 1 s on 4 vCPUs (Intel Xeon).", "r²SCAN single point, 110 runs: from 4 s (24 atoms, 8 k-points) to 15 s (40 atoms, 6 k-points) on 4 vCPUs (AMD EPYC), summing to 16 min.", "r²SCAN single point, 2 runs (40 atoms, 24 k-points): 15 to 17 s each on 16 vCPUs (AMD EPYC).", "r²SCAN DFPT permittivity and Born charges with their ground state (8 atoms, 225 k-points, further k-points of its own for the field's response): 10 s on 16 vCPUs (AMD EPYC).", "phono3py and FourPhonon, phonon Boltzmann transport with three-phonon scattering and randomly sampled four-phonon processes, after a fit of force constants to given forces (8 atoms, 1,445 three-phonon q-points): 6.0 min on 16 vCPUs (AMD EPYC).", "Together these used 2.9 vCPU-hours."]}}